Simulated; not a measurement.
{"material": "amorphous Zr₇₄Si₂₆ oxide", "nominal_atomic_percent": {"O": 66.67, "Si": 8.67, "Zr": 24.67}, "how_its_cells_were_made": "The learned potential PET-MAD-S 1.6 cooled 6 melts of about 102 atoms (starting temperature 3800 to 4300 K) at 84 to 95 K/ps, with its pressure corrected to DFT's, to 45% of their starting temperature, and then to 300 K in a few ps. VASP, in r²SCAN+rVV10 without spin, then relaxed each glass's atoms and volume at 0 K. Springs kept the hot anions from pairing. So fast a quench leaves more disorder than a real glass has, and the composition may really crystallise or unmix.", "cell": "Number 3 of 6. One cell's values scatter about the glass's.", "atoms_in_the_cell": {"O": 66, "Si": 8, "Zr": 25}, "structure": {"method": "A learned potential's quench, last relaxed in r²SCAN+rVV10 by our DFT code.", "cubic_cell_side_angstrom": 10.841, "positions_angstrom": {"O": [[6.25, 6.11, 9.3], [0.33, 6.71, 3.41], [10.77, 2.15, 7.21], [1.62, 9.14, 3.8], [2.69, 10.57, 1.43], [4.75, 2.89, 9.37], [2.25, 10.55, 7.25], [1.32, 7.73, 6.12], [8.38, 0.02, 6.12], [8.59, 6.26, 4.0], [4.6, 3.84, 3.77], [8.63, 9.84, 0.41], [8.51, 6.56, 9.95], [1.92, 2.76, 10.36], [6.08, 0.61, 8.43], [4.9, 1.0, 3.46], [7.93, 0.5, 3.59], [2.81, 2.16, 6.95], [7.96, 5.32, 6.43], [5.94, 3.04, 1.35], [6.96, 5.82, 1.11], [4.75, 3.82, 6.53], [8.07, 1.06, 9.94], [6.23, 2.38, 5.09], [10.66, 10.01, 6.88], [7.79, 3.81, 10.35], [3.75, 7.8, 10.65], [3.65, 8.8, 5.31], [8.73, 2.32, 5.34], [5.89, 0.16, 0.29], [6.52, 8.27, 0.05], [3.18, 8.49, 8.09], [6.55, 8.95, 4.91], [2.72, 6.55, 4.28], [10.16, 4.01, 3.27], [10.77, 1.24, 9.87], [0.75, 1.67, 1.51], [1.51, 4.25, 8.23], [8.55, 9.52, 8.38], [5.55, 6.67, 6.58], [2.3, 1.14, 4.46], [1.85, 4.0, 2.05], [0.45, 7.04, 8.54], [8.8, 8.14, 6.17], [3.7, 5.53, 9.5], [5.75, 6.18, 4.02], [10.63, 10.29, 1.71], [10.78, 4.97, 5.6], [9.15, 8.29, 2.55], [9.6, 5.92, 1.51], [7.45, 4.0, 3.22], [4.94, 0.46, 6.12], [10.55, 3.83, 0.28], [5.61, 8.94, 8.51], [1.08, 9.78, 9.79], [3.15, 5.85, 7.07], [7.27, 3.02, 7.98], [4.02, 5.68, 1.34], [10.57, 8.02, 0.32], [3.62, 0.02, 9.75], [4.77, 9.08, 2.52], [8.46, 2.14, 1.66], [9.86, 4.77, 8.64], [2.51, 4.07, 5.05], [1.64, 6.03, 0.15], [10.57, 0.57, 4.49]], "Si": [[9.74, 9.0, 1.24], [7.03, 6.77, 10.61], [2.28, 8.05, 4.82], [3.23, 6.25, 0.06], [9.67, 6.79, 2.9], [8.99, 0.82, 4.75], [1.11, 3.18, 0.92], [9.1, 9.54, 6.88]], "Zr": [[8.95, 4.3, 4.85], [9.49, 0.9, 0.53], [7.84, 4.91, 8.46], [1.15, 0.98, 6.24], [7.13, 9.98, 9.69], [6.62, 2.01, 3.07], [4.56, 7.08, 8.32], [1.34, 0.06, 2.99], [1.04, 5.83, 7.02], [4.0, 2.33, 5.1], [7.18, 7.15, 5.36], [1.87, 0.53, 10.56], [1.19, 4.89, 3.74], [6.87, 1.55, 6.75], [4.26, 10.36, 7.89], [1.2, 8.93, 8.05], [5.51, 4.97, 2.37], [4.48, 9.54, 0.69], [8.51, 4.17, 1.4], [3.52, 3.76, 8.13], [6.36, 2.21, 10.25], [10.59, 6.23, 10.39], [0.08, 3.05, 8.94], [4.26, 5.44, 5.29], [5.0, 9.9, 4.31]]}}, "density": {"method": "The volume that VASP's r²SCAN+rVV10 gave after the learned potential's quench.", "known_error": "It was 4% from the measured density (root mean square) in 45 oxide glasses and dense films.", "g_per_cm3": 4.64}, "thermal_conductivity": {"method": "Calculated by the harmonic theory of Allen and Feldman, in r²SCAN+rVV10 without spin, by our plane-wave PAW DFT code. That relaxed the cell's atoms again at its volume, to 0.003 eV/Å, and found its force constants by perturbation theory, at 500 eV and Γ. They were interpolated to 4×4×4 wavevectors, with the long-ranged forces of the Born charges. A mode's diffusivity sums its couplings to the others by the heat flux, and we gave that sum's delta function a Gaussian's standard deviation of 1.2 meV, which is four spacings of the lower half of the modes. The modes have Bose–Einstein statistics, and the structure is frozen at every temperature. Anharmonicity, the long free paths of sound waves, any electrons' heat and a film's interfaces are left out.", "known_error": "It usually reads low, and it failed its check on films. For about 55 bulk oxide glasses at room temperature, it gave a median 0.8 of the measured value, and 0.65 to 1.1 for eight in ten. About a quarter of those were measured as diffusivities, which we multiplied by our own heat capacities. For 19 oxide and nitride films the median was 0.8 too, but that range was 0.5 to 1.6, and it predicted the changes between one laboratory's films no better than assuming none. In–Zn and In–Ga–Zn oxides read 0.45 to 0.75, and no oxide of Hf or Zr could be checked. Other temperatures are nearly unchecked, and the cold values can be much lower still, as Si₃N₄'s was at 100 K.", "at_300_k_w_per_m_k": 0.887, "along_x_y_and_z_at_300_k_w_per_m_k": [0.896, 0.938, 0.827], "by_temperature_w_per_m_k": {"100 K": 0.449, "150 K": 0.622, "200 K": 0.743, "250 K": 0.827, "300 K": 0.887, "400 K": 0.963, "500 K": 1.01, "600 K": 1.03}}, "dielectric_response": {"method": "Perturbation theory in r²SCAN+rVV10 by our DFT code, on a shifted 2×2×2 mesh, with the ions' part from the harmonic modes at Γ. One soft mode can dominate that part in a cell.", "known_error": "These weren't themselves checked against measurements. In 356 oxide cells both constants were a median 2% above those of a method in VASP, whose static constant erred by about 25% against measured oxides. That one was 1.6 to 1.8 times too high for five of nine films with much La or Zr, and only 0.4 to 0.6 of the four highest measured constants, those of Nb₂O₅, SrTa₂O₆, LaLuO₃ and a bismuth borate.", "electronic_dielectric_constant": 4.0, "static_dielectric_constant": 16.2, "mean_born_charges_e": {"O": -2.35, "Si": 3.71, "Zr": 5.02}}, "run_times": ["r²SCAN+rVV10 relaxation, perturbation theory with a field and Allen–Feldman sums in our DFT code (99 atoms): 516 s on 16 vCPUs (AMD EPYC)."]}